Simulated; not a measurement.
{"series": "Guests making the same hops into vacancies of amorphous Cu₅₀Ta₅₀, in which only the guest changes", "guest": "Be", "host": "amorphous Cu₅₀Ta₅₀", "what": "One Be atom on a site of Cu or Ta, hopping into a vacancy of that site's element beside it. A real glass needn't diffuse by vacancies, which can close up, above all when it's warm.", "method": "Plane-wave PAW DFT in our DFT code, in neutral cells at the host's own lattice, with a Gaussian smearing of 0.1 eV and no vibrational terms. r²SCAN relaxed the atoms to about 0.025 eV/Å, and ran climbing-image elastic bands to 0.06, at the one k-point (¼, ¼, ¼) and without the program's default test that a top has only one unstable direction. Its energies are single points with a search for lower electronic states, on a shifted 2×2×2 mesh, with a smooth cutoff centred on 510 eV, and are extrapolated to no smearing. PBEsol and RPBE have the same structures, scaled to the host's volume in that functional, with no relaxation or search of their own, so a very low barrier can come out negative. They start from r²SCAN's state, or for a foreign guest from V to Ni afresh, with a moment on it.", "search": "The learned potential PET-MAD-S 1.6 tried 24 random vacancies, each with up to three of its nearest like atoms. 12 stayed open at both ends of a hop with a barrier, and each took its easiest such hop. r²SCAN ran 10 of them for the host's own atom, and these are among those that it confirmed. So they aren't a fair sample of all its sites, and probably favour that atom over a guest. A guest starts from that atom's band. The potential also relaxed three bowed paths for it, and r²SCAN ran the lowest that went another way, if that was about as low. Other neighbours' hops, and the vacancy's way back round the guest, weren't tried.", "definitions": "The substitution energy is that of exchanging a host atom for the guest, with both elements as reservoirs. It and the binding count from any lower state to which the host relaxed once its atom was put back (host_settled_by_eV). A vacancy's formation energy is against its own element too. The binding is positive where the guest makes the vacancy cheaper to form. The barrier is the path's top over its start. The activation over the host's own atom is the guest's barrier, less that atom's on the same hop and less the binding. An element's reference is its crystal, relaxed in each functional: hexagonal close-packed Be; face-centred cubic Cu; body-centred cubic Ta. A rate is (kT/h) exp(−barrier/kT), with that prefactor assumed, for a guest that is already at the start. It ignores the hop back, and so is no rate of diffusion. Neighbours lie within 0.45 Å of the sum of the two covalent radii. Charges and volumes are Bader's, and are null where the program warned of unstable basins at or beside the guest, and for Be, whose charges proved erratic. Moments are Hirshfeld's, and in a host that is otherwise no magnet a small one on the cell alone may be an artefact. atoms_near lists those within 3.6 Å of the guest, by their x, y and z from it in Å. band is at the one k-point, and gives each image's distance of the guest from its start in Å, and its energy in eV. Of the other bands, an unfinished one was usually stopped as too high, so its top is no saddle, and one to no well ends under 0.05 eV below its top. band's_warnings are the program's own codes. estimated_change_at_a_relaxed_volume_eV comes from the pressures and the bulk modulus, and isn't included in any value.", "lab_check": "This missed its check. In 14 cases in glasses of metals alone, changes between guests in the main method's mean activation over the host's own atom were set against those in measured activation energies of diffusion (Hahn et al., 1987; Dörner and Mehrer, 1991; Sharma et al., 1994; Faupel et al., 2003). They were off by a mean of 0.28 eV, or 99% of their measured size, and 3 of the 6 over 0.3 eV had the right sign. No barrier, binding, substitution energy or vacancy's energy was checked by itself.", "known_errors": "Sites differ, and one guest's barriers in one host scatter by a median 60% of their mean. A missed path leaves a barrier too high. Twice as many bowed paths from another seed moved 48 barriers by a mean of 0.000 eV (0.0% of their mean size). Going from the one k-point to the mesh moved 1309 barriers of voids and vacancies by a mean of 0.05 eV (5% of their mean size), and a 3×3×3 mesh then moved 16 voids' barriers by a mean of 0.02 eV (1% of their mean size). VASP's r²SCAN, on the same structures, differed from 23 barriers by a mean of 0.005 eV (0.5% of their mean size). The test of a top's order left 13 voids' barriers unchanged, 12 of them in metallic glasses. Three more, in trial cells of nitrides, gave no comparison, as the repeat found a lower start. No larger cell was tried.", "the_host": {"cells": "3 periodic cells with no surface, chosen from four or five for a low energy and no strong Bragg peak, though so small a cell can be partly ordered or demixed. Learned potentials quenched them from the melt (NEP89, under 1 GPa, at about 2 K/ps; PET-MAD-S 1.6 at about 50 K/ps). The learned PET-MAD-S 1.6 annealed each briefly and kept whichever of 550 or more local disturbances, swaps of unlike atoms among them, lowered it, and r²SCAN relaxed it to about zero stress. Such a glass can still settle further, and a deposited film can be more porous, less pure or crystalline.", "atoms_in_a_cell": {"Cu": 50, "Ta": 50}, "in_r²SCAN_without_spin": {"density_g_cm3": 13.54, "one_cell's_rough_bulk_modulus_GPa": 190, "states_at_the_Fermi_level_per_eV_and_atom": 0.66}}, "over_the_hops": {"on_Cu_sites": {"substitution_energy_eV": {"count": 2, "mean": {"r²SCAN": -0.19, "PBEsol": -0.14, "RPBE": -0.17}, "r²SCAN's_range": [-0.33, -0.05], "r²SCAN's_standard_error": 0.14, "methods'_agreement_beyond_0.05_eV": {"on_each_member's_sign": {"agree": 1, "disagree": 0, "too_close_to_tell": 1}, "on_each_pair's_order": {"agree": 1, "disagree": 0}}}, "binding_to_the_vacancy_eV": {"count": 2, "mean": {"r²SCAN": 0.05, "PBEsol": 0.04, "RPBE": 0.05}, "r²SCAN's_range": [-0.01, 0.11], "r²SCAN's_standard_error": 0.06, "methods'_agreement_beyond_0.05_eV": {"on_each_member's_sign": {"agree": 1, "disagree": 0, "too_close_to_tell": 1}, "on_each_pair's_order": {"agree": 1, "disagree": 0}}}, "barrier_eV": {"count": 2, "mean": {"r²SCAN": 0.82, "PBEsol": 0.74, "RPBE": 0.66}, "r²SCAN's_range": [0.31, 1.34], "r²SCAN's_standard_error": 0.52, "methods'_agreement_beyond_0.05_eV": {"on_each_member's_sign": {"agree": 2, "disagree": 0}, "on_each_pair's_order": {"agree": 1, "disagree": 0}}}, "activation_over_the_host's_own_atom_eV": {"count": 2, "mean": {"r²SCAN": 0.01, "PBEsol": -0.03, "RPBE": 0.02}, "r²SCAN's_range": [-0.09, 0.1], "r²SCAN's_standard_error": 0.09, "methods'_agreement_beyond_0.05_eV": {"on_each_member's_sign": {"agree": 1, "disagree": 0, "too_close_to_tell": 1}, "on_each_pair's_order": {"agree": 1, "disagree": 0}}}}, "on_Ta_sites": {"substitution_energy_eV": {"count": 2, "mean": {"r²SCAN": 0.57, "PBEsol": 0.54, "RPBE": 0.5}, "r²SCAN's_range": [0.1, 1.05], "r²SCAN's_standard_error": 0.48, "methods'_agreement_beyond_0.05_eV": {"on_each_member's_sign": {"agree": 2, "disagree": 0}, "on_each_pair's_order": {"agree": 1, "disagree": 0}}}, "binding_to_the_vacancy_eV": {"count": 2, "mean": {"r²SCAN": -0.38, "PBEsol": -0.39, "RPBE": -0.32}, "r²SCAN's_range": [-0.42, -0.34], "r²SCAN's_standard_error": 0.04, "methods'_agreement_beyond_0.05_eV": {"on_each_member's_sign": {"agree": 2, "disagree": 0}, "on_each_pair's_order": {"agree": 0, "disagree": 0, "too_close_to_tell": 1}}}, "barrier_eV": {"count": 2, "mean": {"r²SCAN": 0.33, "PBEsol": 0.27, "RPBE": 0.32}, "r²SCAN's_range": [0.24, 0.42], "r²SCAN's_standard_error": 0.09, "methods'_agreement_beyond_0.05_eV": {"on_each_member's_sign": {"agree": 2, "disagree": 0}, "on_each_pair's_order": {"agree": 1, "disagree": 0}}}, "activation_over_the_host's_own_atom_eV": {"count": 2, "mean": {"r²SCAN": 0.29, "PBEsol": 0.28, "RPBE": 0.23}, "r²SCAN's_range": [0.13, 0.44], "r²SCAN's_standard_error": 0.15, "methods'_agreement_beyond_0.05_eV": {"on_each_member's_sign": {"agree": 2, "disagree": 0}, "on_each_pair's_order": {"agree": 1, "disagree": 0}}}}}, "hops": [{"hop": 1, "cell": 1, "between_sites_of": "Cu", "barrier_eV": {"r²SCAN": 0.31, "PBEsol": 0.26, "RPBE": 0.14}, "end_over_start_eV": {"r²SCAN": -0.64, "PBEsol": -0.59, "RPBE": -0.76}, "substitution_energy_eV": {"r²SCAN": -0.05, "PBEsol": 0.0, "RPBE": -0.02}, "binding_to_the_vacancy_eV": {"r²SCAN": -0.01, "PBEsol": -0.03, "RPBE": 0.0}, "activation_over_the_host's_own_atom_eV": {"r²SCAN": -0.09, "PBEsol": -0.08, "RPBE": -0.07}, "barrier_of_the_host's_own_atom_eV": {"r²SCAN": 0.41, "PBEsol": 0.36, "RPBE": 0.22}, "vacancy's_formation_energy_with_no_guest_eV": {"r²SCAN": 1.81, "PBEsol": 1.83, "RPBE": 1.63}, "log10_of_the_hop's_rate_per_s": {"100 °C": {"r²SCAN": 8.7, "PBEsol": 9.4, "RPBE": 11.0, "spread": 2.3}, "400 °C": {"r²SCAN": 10.8, "PBEsol": 11.2, "RPBE": 12.1, "spread": 1.3}}, "in_r²SCAN": {"with_no_vacancy": {"distance_from_the_site_Å": 0.2, "neighbours": {"Cu": {"count": 4, "shortest_Å": 2.29, "mean_Å": 2.41}, "Ta": {"count": 6, "shortest_Å": 2.66, "mean_Å": 2.81}}, "charge_e": null, "moment_μB": 0.0}, "at_the_start": {"neighbours": {"Cu": {"count": 3, "shortest_Å": 2.32, "mean_Å": 2.47}, "Ta": {"count": 7, "shortest_Å": 2.66, "mean_Å": 2.78}}, "charge_e": null, "moment_μB": 0.0, "atoms_near": "Cu -1.35 0.81 -1.70; Cu -1.36 2.07 0.27; Cu 0.78 0.29 -2.47; Ta 1.46 -1.96 -1.06; Ta -0.91 0.61 2.47; Ta 2.25 0.54 1.41; Ta 0.74 -1.86 1.95; Ta -2.71 -0.33 0.64; Ta 1.06 2.45 -0.90; Ta -1.43 -1.89 -1.77; Cu 0.63 2.55 1.65; Ta 3.13 0.32 -1.09"}, "at_the_top": {"neighbours": {"Cu": {"count": 1, "shortest_Å": 2.46, "mean_Å": 2.46}, "Ta": {"count": 7, "shortest_Å": 2.53, "mean_Å": 2.74}}, "charge_e": null, "moment_μB": 0.0, "atoms_near": "Cu -0.94 1.43 -1.77; Ta 1.88 -1.00 -1.37; Ta -2.51 0.54 0.42; Ta 1.52 -1.11 1.87; Ta -1.14 -1.16 -2.11; Ta -0.54 1.42 2.19; Ta 0.24 -2.97 -0.27; Ta 2.55 1.40 1.04; Cu -1.06 2.91 0.04; Cu 1.15 1.17 -2.83; Ta -2.62 -2.33 -0.07"}, "moving_most_across_the_top": "the guest", "at_the_end": {"neighbours": {"Ta": {"count": 9, "shortest_Å": 2.5, "mean_Å": 2.63}}, "charge_e": null, "moment_μB": 0.0}, "jump_Å": 2.39, "neighbours_left_behind": 5, "other_atoms_that_moved_over_1_Å": [], "band": [[0.0, 0.0], [0.2, 0.12], [0.9, 0.32], [1.5, 0.12], [1.9, -0.26], [2.2, -0.47], [2.4, -0.54]], "moved_with_spin": false, "rise_in_the_cell's_pressure_from_start_to_top_GPa": 0.2, "estimated_change_at_a_relaxed_volume_eV": {"barrier": 0.01}}}, {"hop": 2, "cell": 1, "between_sites_of": "Ta", "barrier_eV": {"r²SCAN": 0.42, "PBEsol": 0.35, "RPBE": 0.39}, "end_over_start_eV": {"r²SCAN": -0.03, "PBEsol": -0.01, "RPBE": -0.01}, "substitution_energy_eV": {"r²SCAN": 1.05, "PBEsol": 0.99, "RPBE": 0.93}, "binding_to_the_vacancy_eV": {"r²SCAN": -0.34, "PBEsol": -0.38, "RPBE": -0.31}, "activation_over_the_host's_own_atom_eV": {"r²SCAN": 0.13, "PBEsol": 0.15, "RPBE": 0.1}, "barrier_of_the_host's_own_atom_eV": {"r²SCAN": 0.62, "PBEsol": 0.58, "RPBE": 0.61}, "vacancy's_formation_energy_with_no_guest_eV": {"r²SCAN": 2.24, "PBEsol": 2.27, "RPBE": 2.0}, "log10_of_the_hop's_rate_per_s": {"100 °C": {"r²SCAN": 7.2, "PBEsol": 8.2, "RPBE": 7.6, "spread": 1.0}, "400 °C": {"r²SCAN": 10.0, "PBEsol": 10.6, "RPBE": 10.2, "spread": 0.6}}, "in_r²SCAN": {"with_no_vacancy": {"distance_from_the_site_Å": 0.5, "neighbours": {"Cu": {"count": 2, "shortest_Å": 2.38, "mean_Å": 2.51}, "Ta": {"count": 6, "shortest_Å": 2.5, "mean_Å": 2.76}}, "charge_e": null, "moment_μB": 0.0}, "at_the_start": {"neighbours": {"Cu": {"count": 3, "shortest_Å": 2.48, "mean_Å": 2.6}, "Ta": {"count": 6, "shortest_Å": 2.68, "mean_Å": 2.84}}, "charge_e": null, "moment_μB": 0.0, "atoms_near": "Cu -0.71 -0.93 2.19; Cu 0.30 1.29 -2.26; Ta 1.72 2.06 0.02; Cu 1.17 -2.14 1.17; Ta -2.65 0.31 0.60; Ta -1.07 2.56 -0.29; Ta -0.42 1.77 2.16; Cu 0.14 -1.02 -2.66; Ta -2.18 0.18 -1.94; Ta 1.79 0.06 2.51; Ta 2.17 -2.32 -1.23"}, "at_the_top": {"neighbours": {"Cu": {"count": 3, "shortest_Å": 2.38, "mean_Å": 2.46}, "Ta": {"count": 3, "shortest_Å": 2.78, "mean_Å": 2.83}}, "charge_e": null, "moment_μB": 0.0, "atoms_near": "Cu 0.50 0.11 -2.32; Cu 1.56 -1.03 1.57; Cu -0.31 0.19 2.53; Ta -1.83 1.35 -1.59; Ta -2.21 1.41 0.97; Ta 2.53 -1.19 -0.82; Ta 0.39 -3.15 0.16; Cu 0.66 2.43 -1.96; Cu -0.49 -2.25 2.45; Ta -3.31 -0.94 -0.68; Cu -2.54 -0.83 2.31; Ta 1.99 2.95 0.42"}, "moving_most_across_the_top": "the guest", "at_the_end": {"neighbours": {"Cu": {"count": 2, "shortest_Å": 2.3, "mean_Å": 2.31}, "Ta": {"count": 5, "shortest_Å": 2.7, "mean_Å": 2.76}}, "charge_e": null, "moment_μB": 0.0}, "jump_Å": 2.53, "neighbours_left_behind": 8, "other_atoms_that_moved_over_1_Å": [], "band": [[0.0, 0.0], [0.4, 0.11], [0.8, 0.31], [1.2, 0.39], [1.7, 0.26], [2.1, 0.02], [2.5, -0.1]], "moved_with_spin": false, "rise_in_the_cell's_pressure_from_start_to_top_GPa": -0.11, "estimated_change_at_a_relaxed_volume_eV": {"barrier": -0.01}}}, {"hop": 3, "cell": 2, "between_sites_of": "Ta", "barrier_eV": {"r²SCAN": 0.24, "PBEsol": 0.2, "RPBE": 0.25}, "end_over_start_eV": {"r²SCAN": -0.04, "PBEsol": -0.01, "RPBE": -0.04}, "substitution_energy_eV": {"r²SCAN": 0.1, "PBEsol": 0.09, "RPBE": 0.06}, "binding_to_the_vacancy_eV": {"r²SCAN": -0.42, "PBEsol": -0.39, "RPBE": -0.32}, "activation_over_the_host's_own_atom_eV": {"r²SCAN": 0.44, "PBEsol": 0.42, "RPBE": 0.37}, "barrier_of_the_host's_own_atom_eV": {"r²SCAN": 0.22, "PBEsol": 0.18, "RPBE": 0.2}, "vacancy's_formation_energy_with_no_guest_eV": {"r²SCAN": 2.41, "PBEsol": 2.34, "RPBE": 2.19}, "log10_of_the_hop's_rate_per_s": {"100 °C": {"r²SCAN": 9.7, "PBEsol": 10.1, "RPBE": 9.5, "spread": 0.6}, "400 °C": {"r²SCAN": 11.4, "PBEsol": 11.6, "RPBE": 11.3, "spread": 0.3}}, "in_r²SCAN": {"with_no_vacancy": {"distance_from_the_site_Å": 0.4, "neighbours": {"Cu": {"count": 4, "shortest_Å": 2.32, "mean_Å": 2.49}, "Ta": {"count": 6, "shortest_Å": 2.64, "mean_Å": 2.74}}, "charge_e": null, "moment_μB": 0.0}, "at_the_start": {"neighbours": {"Cu": {"count": 4, "shortest_Å": 2.43, "mean_Å": 2.49}, "Ta": {"count": 5, "shortest_Å": 2.74, "mean_Å": 2.79}}, "charge_e": null, "moment_μB": 0.0, "atoms_near": "Cu 0.53 -1.37 1.94; Cu 2.09 0.67 -1.07; Cu 0.57 1.02 2.22; Cu -1.96 1.61 -0.45; Ta 0.54 -1.40 -2.29; Ta 0.02 1.43 -2.35; Ta -2.13 -0.63 -1.68; Ta 0.47 2.77 0.14; Ta -0.58 -2.78 -0.10; Cu -1.69 1.74 1.85; Cu 2.78 -0.88 0.97; Cu 2.69 1.57 1.14"}, "at_the_top": {"neighbours": {"Cu": {"count": 4, "shortest_Å": 2.37, "mean_Å": 2.45}, "Ta": {"count": 2, "shortest_Å": 2.63, "mean_Å": 2.66}}, "charge_e": null, "moment_μB": 0.0, "atoms_near": "Cu -1.16 1.82 -0.97; Cu 1.41 -1.20 1.48; Cu 1.39 1.19 1.75; Cu -0.83 1.99 1.34; Ta -1.32 -0.43 -2.23; Ta 0.27 -2.62 -0.55; Ta -2.50 -1.92 -0.16; Ta 1.30 2.91 -0.33; Ta 1.35 -1.20 -2.72; Ta -0.90 -2.31 2.17; Ta 0.85 1.63 -2.86; Cu 2.93 0.88 -1.53; Ta -3.51 0.78 0.01"}, "moving_most_across_the_top": "the guest", "at_the_end": {"neighbours": {"Cu": {"count": 3, "shortest_Å": 2.35, "mean_Å": 2.53}, "Ta": {"count": 6, "shortest_Å": 2.62, "mean_Å": 2.85}}, "charge_e": null, "moment_μB": 0.0}, "jump_Å": 2.4, "neighbours_left_behind": 5, "other_atoms_that_moved_over_1_Å": [], "band": [[0.0, 0.0], [0.6, 0.13], [1.0, 0.2], [1.3, 0.17], [1.8, 0.0], [2.1, -0.1], [2.4, -0.13]], "moved_with_spin": false, "rise_in_the_cell's_pressure_from_start_to_top_GPa": -0.02, "estimated_change_at_a_relaxed_volume_eV": {"barrier": 0.0}}}, {"hop": 4, "cell": 3, "between_sites_of": "Cu", "barrier_eV": {"r²SCAN": 1.34, "PBEsol": 1.23, "RPBE": 1.18}, "end_over_start_eV": {"r²SCAN": 0.38, "PBEsol": 0.37, "RPBE": 0.31}, "substitution_energy_eV": {"r²SCAN": -0.33, "PBEsol": -0.27, "RPBE": -0.32}, "binding_to_the_vacancy_eV": {"r²SCAN": 0.11, "PBEsol": 0.12, "RPBE": 0.11}, "activation_over_the_host's_own_atom_eV": {"r²SCAN": 0.1, "PBEsol": 0.02, "RPBE": 0.1}, "barrier_of_the_host's_own_atom_eV": {"r²SCAN": 1.14, "PBEsol": 1.1, "RPBE": 0.97}, "vacancy's_formation_energy_with_no_guest_eV": {"r²SCAN": 0.45, "PBEsol": 0.48, "RPBE": 0.47}, "log10_of_the_hop's_rate_per_s": {"100 °C": {"r²SCAN": -5.2, "PBEsol": -3.7, "RPBE": -3.1, "spread": 2.1}, "400 °C": {"r²SCAN": 3.1, "PBEsol": 3.9, "RPBE": 4.3, "spread": 1.2}}, "in_r²SCAN": {"with_no_vacancy": {"distance_from_the_site_Å": 0.2, "neighbours": {"Cu": {"count": 4, "shortest_Å": 2.24, "mean_Å": 2.41}, "Ta": {"count": 5, "shortest_Å": 2.5, "mean_Å": 2.57}}, "charge_e": null, "moment_μB": 0.0}, "at_the_start": {"neighbours": {"Cu": {"count": 4, "shortest_Å": 2.23, "mean_Å": 2.4}, "Ta": {"count": 5, "shortest_Å": 2.5, "mean_Å": 2.58}}, "charge_e": null, "moment_μB": 0.0, "atoms_near": "Cu -0.68 0.49 -2.07; Cu 1.24 1.80 -0.83; Cu 1.16 1.30 1.60; Ta -1.26 0.03 2.16; Ta 1.53 -1.51 1.37; Ta 1.32 -1.12 -1.89; Ta -1.22 2.32 -0.02; Ta -2.60 -0.21 -0.50; Cu -1.13 -2.24 0.90; Cu -1.11 -2.30 -1.48; Ta 3.21 0.23 -0.03"}, "at_the_top": {"neighbours": {"Cu": {"count": 3, "shortest_Å": 2.12, "mean_Å": 2.22}, "Ta": {"count": 4, "shortest_Å": 2.42, "mean_Å": 2.69}}, "charge_e": null, "moment_μB": 0.0, "atoms_near": "Cu -1.29 -0.97 1.37; Cu -1.54 -0.91 -1.17; Cu -0.64 1.88 -1.33; Ta 1.62 0.78 -1.63; Ta 1.57 0.06 1.93; Ta -1.07 1.47 2.15; Ta -2.75 1.23 -0.11; Cu -0.32 -0.22 -3.13; Ta 3.04 -1.06 -0.22; Ta 0.53 -3.02 1.02; Cu 1.24 3.26 -0.30; Ta 0.52 -2.86 -2.11"}, "moving_most_across_the_top": "the guest", "at_the_end": {"neighbours": {"Cu": {"count": 2, "shortest_Å": 2.19, "mean_Å": 2.22}, "Ta": {"count": 6, "shortest_Å": 2.44, "mean_Å": 2.61}}, "charge_e": null, "moment_μB": 0.0}, "jump_Å": 2.93, "neighbours_left_behind": 6, "other_atoms_that_moved_over_1_Å": [], "band": [[0.0, 0.0], [0.2, 0.1], [0.7, 0.65], [1.1, 1.14], [1.6, 1.37], [2.2, 1.08], [2.7, 0.61], [2.9, 0.48]], "moved_with_spin": false, "rise_in_the_cell's_pressure_from_start_to_top_GPa": 0.31, "estimated_change_at_a_relaxed_volume_eV": {"barrier": 0.02}}}], "run_times": ["r²SCAN relaxations and elastic bands in our DFT code, for a hop into a vacancy, 3 runs (99 atoms): 32 to 36 s each on one H200.", "searches for lower electronic states, and single points in r²SCAN, PBEsol and RPBE, in our DFT code, 6 runs (99 to 100 atoms): 49 to 163 s each on one H200.", "a search for paths on the learned potential PET-MAD-S 1.6, 4 runs (99 atoms): 301 to 580 s each on 4 vCPUs (AMD EPYC, Intel Xeon).", "r²SCAN relaxations and elastic bands in our DFT code, for a hop into a vacancy, 5 runs (99 atoms): 30 to 32 s each on one H100.", "searches for lower electronic states, and single points in r²SCAN, PBEsol and RPBE, in our DFT code, 9 runs (99 to 100 atoms): 54 to 159 s each on one H100.", "r²SCAN relaxations in our DFT code, of a guest on the host's site, 4 runs (100 atoms): 212 to 332 s each on 8 vCPUs (AMD EPYC 9755).", "r²SCAN relaxation of an element's crystal in our DFT code, 3 runs (1 to 2 atoms): 7 to 11 s each on 8 vCPUs (AMD EPYC).", "PBEsol relaxation of an element's crystal in our DFT code, 3 runs (1 to 2 atoms): 6 to 8 s each on 8 vCPUs (AMD EPYC).", "RPBE relaxation of an element's crystal in our DFT code, 3 runs (1 to 2 atoms): 6 to 9 s each on 8 vCPUs (AMD EPYC)."]}